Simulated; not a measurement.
{"layers_of": "Si", "formula": "Si", "series": "Only the coverage changes.", "face": "Ru(10-11)", "about": "Part of a network of reactions for the thermal atomic layer deposition of Ru on itself. The slab was cut from the crystal at rev-vdW-DF2's lattice (a = 2.711, c = 4.276 Å), and is 6.5 Å thick, with its lowest 50% of atoms held. In rev-vdW-DF2 its surface energy is 10% above that of the lowest face that was tried, (0001). In rev-vdW-DF2's tests of this slab with Cl, CO and an adatom, a finer k-mesh than the energies' moved an energy of adsorption by up to 0.02 eV (1.0%), a wider cell (where the site was the same) by 0.008 eV (0.4%), and more held layers by 0.09 eV (4.8%), where the percentages are of those energies' mean size.", "method": "Plane-wave PAW DFT in our DFT code. rev-vdW-DF2 made the structures and vibrations, from starts that learned potentials proposed, and r²SCAN+rVV10, optB88-vdW and RPBE are single points on those structures. optB88-vdW is close kin to rev-vdW-DF2, so their agreement shows little. RPBE has no dispersion, so it binds large fragments too weakly, to the slab and to each other. A star marks what is adsorbed. Energies are electronic, with no zero-point energy unless they say so. PET-MAD ran with D3 dispersion. The slab is Ru56, with its lowest 28 atoms held, in a cell of 0.93 nm² by 22.5 Å, with a dipole correction. Its k-mesh is 2×2 shifted for structures and 3×3 for energies, which are extrapolated from a Gaussian smearing of 0.2 eV. Each energy had a search for lower electronic states. rev-vdW-DF2's also tested for a magnet, and the other methods have spin only where it found one. Each layer is the lowest that was found with every copy whole and touching the slab, and with no atom of the slab over about 1.8 Å from its site. It has to repeat with the cell, so an order that doesn't fit is missed. Copies may not come within bonding distance, of about 1.25 single bonds, except by metal, Si or B atoms, or as bare P. Nothing here tests a layer against breaking up, or against a compound of the film.", "known_errors": ["Against 9 binding energies of H, O and small molecules on Ru, Rh and Ir, derived from measurements, the mean absolute error was 0.33 eV (29% of the mean size) in rev-vdW-DF2, 0.49 (43%) in r²SCAN+rVV10, 0.33 (29%) in optB88-vdW and 0.29 (25%) in RPBE. In rev-vdW-DF2, all of them were too strong. RPBE's error is mostly that of NH₃ and two alkanes, which it binds too weakly or not at all. In rev-vdW-DF2, 7 differences between them of over 0.2 eV (0.61 on average) were 25% off, and 100% had the right sign. So rev-vdW-DF2 missed our pass mark (0.2 eV and 25%, with differences under 50% off and 85% right in sign). Trends between faces are barely tested. No measured case had a halogen, a precursor or a large ligand, or was on Mo or a compound.", "Against the 7 densest layers seen in vacuum on Ru and Rh, the mean absolute error was 0.10 of a layer (17% of the mean size) in rev-vdW-DF2, 0.14 (23%) in r²SCAN+rVV10, 0.10 (17%) in optB88-vdW and 0.08 (14%) in RPBE. Ours end where one more molecule binds by under 30 kT, partly at assumed temperatures, and Cl's and Br's were 56% and 31% too dense in rev-vdW-DF2, though slow sticking may limit the measured ones. Against 2 measured falls of binding with coverage on Ru, the mean absolute error was 0.18 eV (41% of the mean size) in rev-vdW-DF2, 0.15 (34%) in r²SCAN+rVV10, 0.18 (40%) in optB88-vdW and 0.07 (16%) in RPBE. So rev-vdW-DF2 met our pass mark (20% in the layers, and 0.2 eV and 50% in the falls). No measured case was of a large ligand, or on Mo or a compound.", "For 42 random fragments and faces, a search twice as long from another seed differed by 0.010 eV a copy on average over 216 counts (4% of their mean change with coverage), and 0.24 at worst, where no atom of the slab had moved by over 0.8 Å. Where one had, it was 0.037 eV a copy on average over 69 counts (11% of their mean change with coverage), and 0.23 at worst.", "In 54 random cases with no spin in the narrower cells, VASP's r²SCAN+rVV10 gave the changes in a copy's mean energy with coverage within 0.011 eV of this program's on average (2.4% of their mean size), and 0.05 eV at worst."], "search": "At each count the learned potential PET-MAD began 64 to 80 relaxations, of ordered and random arrangements and of changes to the lowest. Another learned potential also ranked the lowest, with short anneals. DFT relaxed up to 4 of each count, and a lower one may exist.", "reaction": "SiH4(g) → Si* + 2 H2(g)", "how_to_read": "A further copy's energy is the mean for those added since the row before. Structures have z from the clean slab's highest atom. Only the last listed copy vibrates, with everything else still, and it needn't be a typical one.", "clean_face_in_rev-vdW-DF2": {"sides_Å": [[9.76, 0.0], [-4.88, 9.49]], "repeats_of_its_smallest_cell": 7, "work_function_eV": 5.2, "highest_atoms_Å": "Ru 1.23 8.14 -2.28; Ru 1.23 5.43 -2.28; Ru 6.10 6.79 -2.28; Ru 1.23 2.72 -2.28; Ru 6.10 4.07 -2.28; Ru 1.23 0.01 -2.28; Ru 6.10 1.36 -2.28; Ru 3.48 6.78 -1.94; Ru 3.48 4.07 -1.94; Ru -1.40 5.43 -1.94; Ru 3.48 1.36 -1.94; Ru -1.40 2.72 -1.94; Ru -1.40 8.14 -1.94; Ru 8.35 0.00 -1.94; Ru 0.13 6.78 -0.28; Ru 0.13 4.07 -0.28; Ru 5.01 5.43 -0.28; Ru 0.13 1.36 -0.29; Ru 5.01 2.72 -0.28; Ru 5.01 8.14 -0.29; Ru 5.01 0.01 -0.28; Ru 2.35 8.14 0.00; Ru 2.35 5.43 0.00; Ru -2.53 6.78 0.00; Ru 2.35 2.72 0.00; Ru 7.22 4.07 0.00; Ru 2.35 0.01 0.00; Ru 7.22 1.36 0.00"}, "layers": [{"copies": 1, "per_nm²": 1.1, "each_further_copy_eV": {"rev-vdW-DF2": -2.08, "r²SCAN+rVV10": -2.22, "optB88-vdW": -1.9, "RPBE": -1.67, "range": "0.55 eV, 28% of their mean size (0.32 eV without RPBE)", "signs": "agree"}, "in_rev-vdW-DF2": {"copies_by_their_bonds": {"Si to 4 Ru": 1}, "bonds_to_the_slab_Å": {"Si–Ru": "2.39 to 2.41"}, "mean_bader_charge_e": 0.39, "work_function_eV": 5.16, "largest_move_of_a_slab_atom_Å": 0.09, "the_last_copy's_wavenumbers_cm-1": "262 273 292", "structure_Å": "Si 3.80 6.78 1.28"}}, {"copies": 4, "per_nm²": 4.3, "each_further_copy_eV": {"rev-vdW-DF2": -1.89, "r²SCAN+rVV10": -1.98, "optB88-vdW": -1.71, "RPBE": -1.47, "range": "0.51 eV, 29% of their mean size (0.27 eV without RPBE)", "signs": "agree"}, "mean_of_all_copies_eV": {"rev-vdW-DF2": -1.94, "r²SCAN+rVV10": -2.04, "optB88-vdW": -1.76, "RPBE": -1.52}, "in_rev-vdW-DF2": {"copies_by_their_bonds": {"Si to 4 Ru": 4}, "bonds_to_the_slab_Å": {"Si–Ru": "2.40 to 2.45"}, "to_the_nearest_other_copy_Å": "2.85 to 5.04", "contacts_of_bonding_length_between_copies": {"Si–Si": 1}, "mean_bader_charge_e": 0.38, "work_function_eV": 5.05, "largest_move_of_a_slab_atom_Å": 0.07, "the_last_copy's_wavenumbers_cm-1": "246 263 299", "structure_Å": "Si -1.05 8.12 1.32; Si 8.70 -0.07 1.36; Si -1.04 2.78 1.36; Si 3.83 4.07 1.32"}}, {"copies": 7, "per_nm²": 7.6, "each_further_copy_eV": {"rev-vdW-DF2": -1.27, "r²SCAN+rVV10": -1.32, "optB88-vdW": -1.04, "RPBE": -0.93, "range": "0.39 eV, 34% of their mean size (0.28 eV without RPBE)", "signs": "agree"}, "mean_of_all_copies_eV": {"rev-vdW-DF2": -1.65, "r²SCAN+rVV10": -1.73, "optB88-vdW": -1.45, "RPBE": -1.27}, "in_rev-vdW-DF2": {"copies_by_their_bonds": {"Si to 4 Ru": 7}, "bonds_to_the_slab_Å": {"Si–Ru": "2.46"}, "to_the_nearest_other_copy_Å": "2.71", "contacts_of_bonding_length_between_copies": {"Si–Si": 7}, "mean_bader_charge_e": 0.35, "work_function_eV": 4.98, "largest_move_of_a_slab_atom_Å": 0.06, "the_last_copy's_wavenumbers_cm-1": "221 230 242", "structure_Å": "Si -1.01 8.13 1.44; Si 3.87 9.49 1.44; Si -1.01 2.71 1.44; Si 3.87 4.07 1.44; Si 3.87 6.78 1.44; Si -1.01 5.42 1.44; Si 3.87 1.36 1.44"}}, {"copies": 9, "per_nm²": 9.7, "each_further_copy_eV": {"rev-vdW-DF2": -0.86, "r²SCAN+rVV10": -0.77, "optB88-vdW": -0.69, "RPBE": -0.52, "range": "0.34 eV, 48% of their mean size (0.17 eV without RPBE)", "signs": "agree"}, "mean_of_all_copies_eV": {"rev-vdW-DF2": -1.48, "r²SCAN+rVV10": -1.52, "optB88-vdW": -1.28, "RPBE": -1.1}, "in_rev-vdW-DF2": {"copies_by_their_bonds": {"Si to 4 Ru": 6, "Si to 3 Ru": 3}, "bonds_to_the_slab_Å": {"Si–Ru": "2.40 to 2.70"}, "to_the_nearest_other_copy_Å": "2.59 to 2.68", "contacts_of_bonding_length_between_copies": {"Si–Si": 11}, "mean_bader_charge_e": 0.34, "work_function_eV": 5.1, "largest_move_of_a_slab_atom_Å": 0.18, "the_last_copy_is_bonded": "Si to 3 Ru", "the_last_copy's_wavenumbers_cm-1": "159 187 279", "structure_Å": "Si 5.40 6.96 1.74; Si 4.08 9.28 1.52; Si 3.86 1.43 1.50; Si -0.95 5.35 1.51; Si 1.29 9.45 1.93; Si -1.00 8.17 1.49; Si 3.86 4.08 1.42; Si -0.99 2.76 1.44; Si 1.25 6.72 1.89"}}, {"copies": 11, "per_nm²": 11.9, "each_further_copy_eV": {"rev-vdW-DF2": -0.85, "r²SCAN+rVV10": -0.81, "optB88-vdW": -0.62, "RPBE": -0.58, "range": "0.27 eV, 38% of their mean size (0.23 eV without RPBE)", "signs": "agree"}, "mean_of_all_copies_eV": {"rev-vdW-DF2": -1.36, "r²SCAN+rVV10": -1.39, "optB88-vdW": -1.16, "RPBE": -1.01}, "in_rev-vdW-DF2": {"copies_by_their_bonds": {"Si to 4 Ru": 6, "Si to 3 Ru": 5}, "bonds_to_the_slab_Å": {"Si–Ru": "2.42 to 2.61"}, "to_the_nearest_other_copy_Å": "2.54 to 2.66", "contacts_of_bonding_length_between_copies": {"Si–Si": 19}, "mean_bader_charge_e": 0.3, "work_function_eV": 5.18, "largest_move_of_a_slab_atom_Å": 0.22, "the_last_copy_is_bonded": "Si to 3 Ru", "the_last_copy's_wavenumbers_cm-1": "139 186 250", "structure_Å": "Si -0.94 5.29 1.50; Si 3.89 9.58 1.47; Si 3.97 6.91 1.60; Si 3.93 4.04 1.55; Si 3.96 1.32 1.60; Si -0.99 8.17 1.53; Si 6.24 2.62 1.89; Si 1.22 6.98 1.93; Si 1.19 3.98 1.93; Si 1.22 1.30 1.91; Si 6.12 5.38 1.94"}}, {"copies": 14, "per_nm²": 15.1, "each_further_copy_eV": {"rev-vdW-DF2": -0.77, "r²SCAN+rVV10": -0.81, "optB88-vdW": -0.52, "RPBE": -0.53, "range": "0.29 eV, 44% of their mean size (0.29 eV without RPBE)", "signs": "agree"}, "mean_of_all_copies_eV": {"rev-vdW-DF2": -1.23, "r²SCAN+rVV10": -1.27, "optB88-vdW": -1.02, "RPBE": -0.91}, "in_rev-vdW-DF2": {"copies_by_their_bonds": {"Si to 3 Ru": 7, "Si to 4 Ru": 6, "Si to 1 Ru": 1}, "bonds_to_the_slab_Å": {"Si–Ru": "2.42 to 2.87"}, "to_the_nearest_other_copy_Å": "2.43 to 2.67", "contacts_of_bonding_length_between_copies": {"Si–Si": 33}, "mean_bader_charge_e": 0.25, "work_function_eV": 5.04, "largest_move_of_a_slab_atom_Å": 0.18, "the_last_copy_is_bonded": "Si to 1 Ru", "the_last_copy's_wavenumbers_cm-1": "223 228 240", "structure_Å": "Si -3.46 8.17 1.90; Si -0.97 5.60 1.54; Si 3.92 1.19 1.53; Si 5.98 -0.22 1.89; Si 1.24 6.76 1.96; Si 1.40 1.30 2.00; Si 6.30 5.56 2.03; Si 5.99 2.99 1.99; Si 1.33 4.02 2.02; Si 3.91 6.75 1.64; Si 8.82 -0.07 1.54; Si 3.85 4.07 1.59; Si -0.96 2.75 1.53; Si 7.45 1.34 3.04"}}, {"copies": 16, "per_nm²": 17.3, "each_further_copy_eV": {"rev-vdW-DF2": -0.43, "r²SCAN+rVV10": -0.52, "optB88-vdW": -0.16, "RPBE": -0.2, "range": "0.36 eV, 110% of their mean size (0.36 eV without RPBE)", "signs": "agree"}, "mean_of_all_copies_eV": {"rev-vdW-DF2": -1.13, "r²SCAN+rVV10": -1.17, "optB88-vdW": -0.92, "RPBE": -0.82}, "in_rev-vdW-DF2": {"copies_by_their_bonds": {"Si to 4 Ru": 7, "Si to 3 Ru": 7, "Si to 1 Ru": 2}, "bonds_to_the_slab_Å": {"Si–Ru": "2.44 to 3.02"}, "to_the_nearest_other_copy_Å": "2.41 to 2.59", "contacts_of_bonding_length_between_copies": {"Si–Si": 41}, "mean_bader_charge_e": 0.24, "work_function_eV": 4.85, "largest_move_of_a_slab_atom_Å": 0.17, "the_last_copy_is_bonded": "Si to 1 Ru", "the_last_copy's_wavenumbers_cm-1": "209 229 245", "structure_Å": "Si -0.96 8.15 1.60; Si 3.94 9.50 1.55; Si -0.94 2.70 1.55; Si 3.92 4.05 1.60; Si 3.89 6.77 1.52; Si -0.98 5.43 1.51; Si 3.84 1.35 1.55; Si 1.36 4.02 2.01; Si 6.03 2.61 1.96; Si -3.52 8.19 2.01; Si 6.05 5.65 1.97; Si 7.49 4.09 3.17; Si 1.35 1.36 2.03; Si 1.15 9.62 1.96; Si 1.17 6.57 1.97; Si 2.61 8.13 3.17"}}, {"copies": 18, "per_nm²": 19.4, "each_further_copy_eV": {"rev-vdW-DF2": 0.07, "r²SCAN+rVV10": 0.04, "optB88-vdW": 0.24, "RPBE": 0.3, "range": "0.26 eV, 160% of their mean size (0.20 eV without RPBE)", "signs": "agree"}, "mean_of_all_copies_eV": {"rev-vdW-DF2": -1.0, "r²SCAN+rVV10": -1.04, "optB88-vdW": -0.79, "RPBE": -0.69}, "in_rev-vdW-DF2": {"copies_by_their_bonds": {"Si to 3 Ru": 7, "Si to 4 Ru": 7, "no bond to the slab": 4}, "bonds_to_the_slab_Å": {"Si–Ru": "2.43 to 2.64"}, "to_the_nearest_other_copy_Å": "2.36 to 2.56", "contacts_of_bonding_length_between_copies": {"Si–Si": 49}, "mean_bader_charge_e": 0.23, "work_function_eV": 4.61, "largest_move_of_a_slab_atom_Å": 0.21, "the_last_copy_is_bonded": "no bond to the slab", "the_last_copy's_wavenumbers_cm-1": "198 222 255", "structure_Å": "Si 1.18 1.43 1.93; Si 3.87 1.36 1.53; Si -0.94 8.13 1.55; Si 6.08 0.24 1.95; Si 8.80 0.06 1.53; Si 1.21 3.84 1.95; Si 6.10 5.56 1.95; Si 6.05 2.65 1.94; Si 3.92 4.00 1.53; Si 1.15 6.78 1.99; Si -0.94 5.42 1.55; Si -1.01 2.71 1.53; Si 2.64 8.38 3.25; Si 7.51 4.08 3.25; Si 2.64 5.18 3.25; Si 3.88 6.78 1.58; Si -3.66 8.00 1.96; Si -2.25 9.48 3.25"}}], "denser_layers": "With 19 copies DFT's relaxations left no such layer: a copy rose out of contact with the slab (5 starts). So the last row is where the search ended, and a real layer may saturate before or after it.", "whether_the_methods_agree_on_further_copies": {"margin_eV": 0.05, "on_each_member's_sign": {"agree": 7, "disagree": 0, "too_close_to_tell": 1}, "on_each_pair's_order": {"agree": 25, "disagree": 1, "too_close_to_tell": 2}}, "run_times": ["a search for a fragment's layers with the learned potential PET-MAD (78 atoms): 1,246 s on 16 vCPUs (Intel Xeon).", "anneals by molecular dynamics, and relaxations with a learned potential, and not DFT, 10 runs (57 to 77 atoms): 68 to 165 s each on one shared H100.", "relaxations with a learned potential, and not DFT, 10 runs (57 to 77 atoms): 1 to 2 s each on one shared H100.", "rev-vdW-DF2 relaxation of a slab in our DFT code, 37 runs (56 to 77 atoms): 27 to 422 s each on 16 vCPUs (AMD EPYC, Intel Xeon).", "rev-vdW-DF2 single point on a slab in our DFT code, with a search for lower electronic states, 10 runs (56 to 74 atoms): 19 to 611 s each on 16 vCPUs (AMD EPYC, Intel Xeon).", "r²SCAN+rVV10 single point on a slab in our DFT code, with a search for lower electronic states, 9 runs (56 to 74 atoms): 108 to 431 s each on 16 vCPUs (AMD EPYC, Intel Xeon).", "optB88-vdW single point on a slab in our DFT code, with a search for lower electronic states, 9 runs (56 to 74 atoms): 31 to 110 s each on 16 vCPUs (AMD EPYC, Intel Xeon).", "RPBE single point on a slab in our DFT code, with a search for lower electronic states, 9 runs (56 to 74 atoms): 24 to 98 s each on 16 vCPUs (AMD EPYC, Intel Xeon).", "rev-vdW-DF2 force constants of an adsorbate by finite differences in our DFT code, 8 runs (57 to 74 atoms): 62 to 232 s each on 16 vCPUs (AMD EPYC, Intel Xeon)."]}